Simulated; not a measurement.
{"formula": "SrTiO3", "space_group": "Pm-3m", "property": "a dopant's or impurity's charge states, levels and formation energy", "of": {"defect": "P on Ti's site"}, "series": ["Guests on Ti's site in SrTiO3 (Pm-3m)", "P on Ti's site in different crystals"], "results": {"r²SCAN": {"method": {"name": "r²SCAN supercell at one k-point, searched from several starting structures in PBEsol, corrected for its size, and set against HSE06's band edges, with the energies of the states that are stable or nearly so from a larger supercell of 130 atoms", "program": "VASP 6.6.1 for the supercells and the alignment of the band edges, and our DFT code for the host's permittivities, gap in HSE06 and competing phases, with our own scripts for the search, the relaxations and the size correction", "known_error": "As it's run here, 16 levels of single donors were 0.12 eV from measured ones on average, or 39% of their mean depth. It gave no value for 4 more, which may be the harder ones. The tests of the method as it's run here weren't blind: the calculation, and our rules for which values count, were refined after results on those cases had been seen, though nothing was fitted to them. With earlier builds and no larger supercell, a blind test missed our pass mark on 20 donors, whose depths were 0.15 eV from measured ones on average (75% of the mean depth). Formation energies were checked only for 8 interstitial 3d metals in Si, and were 0.43 eV (16%) from measured ones on average, and mostly too low.", "formation_energies": "They are VASP's, all raised by 0.11 eV, which is our DFT code's difference from it on single points at a charge of +1, each with its own elements. That is because VASP's PAW files here are lighter."}, "values": {"host_band_gap_in_HSE06_eV": 3.33, "stable_charges": [1, 0], "transition_levels": [{"charges": "+1/0", "rests_on": "a hydrogen-like model with r²SCAN's band mass", "above_valence_band_eV": 3.33, "below_conduction_band_eV": 0.0, "kind": "shallow donor"}], "formation_energy_with_fermi_level_at_valence_band_top_eV": {"+1": -0.2, "0": 3.12}, "formation_energy_with_fermi_level_in_mid_gap_eV": 1.46, "growth_for_these_energies": {"favours_the_defect": "most", "chemical_potentials_from_elements_at_0_K_eV": {"P": -0.18, "Ti": -2.47}, "in_equilibrium_with": ["solid TiP from the Materials Project", "solid Sr₃(PO₄)₂ from the Materials Project", "solid TiO₂ from the Materials Project"]}}, "bader_charges": {"method": "Bader's partition of r²SCAN's density in our DFT code, on VASP's structures and spins, in units of e. They are usually much smaller than formal charges.", "by_the_cell's_charge": {"+1": {"guest": 3.63, "atom_that_it_replaces": 2.34, "nearest_neighbours": [{"element": "O", "count": 6, "mean_charge": -1.47, "in_the_perfect_crystal": -1.32}]}}}, "second_code": {"method": "Our DFT code repeated the stable states in r²SCAN as single points on VASP's structures and spins, with its own PAW files and its own energies of the elements. It then searched each for a lower electronic state, with the spin free and the atoms held. The structures, the band edges, any change in a larger supercell and any hydrogen-like estimate are taken from the first calculation, so those aren't checked.", "formation_energy_from_the_elements_in_mid_gap": {"VASP_eV": 3.64, "dft_eV": 3.75, "difference_as_percent": 3.1}, "search_by_charge": {"+1": "It found no state more than 0.05 eV lower."}}}, "HSE06": {"method": {"name": "HSE06 supercell at one k-point, with the atoms relaxed from where r²SCAN left them after a search in PBEsol, and corrected for its size, with r²SCAN's changes of energy in a larger supercell of 130 atoms", "program": "Our DFT code, after the semilocal runs in VASP 6.6.1, with our own scripts for the search, the relaxations and the size correction", "known_error": "As it's run here, 19 levels of single donors were 0.10 eV from measured ones on average, or 32% of their mean depth. It gave no value for 1 more, which may be the harder ones. The tests of the method as it's run here weren't blind: the calculation, and our rules for which values count, were refined after results on those cases had been seen, though nothing was fitted to them. With an earlier build of VASP, no larger supercell and the atoms held, a blind test missed our pass mark on 20 donors, whose depths were 0.13 eV from measured ones on average (59% of the mean depth)."}, "values": {"host_band_gap_eV": 3.33, "stable_charges": [1, 0], "transition_levels": [{"charges": "+1/0", "rests_on": "a hydrogen-like model with r²SCAN's band mass", "above_valence_band_eV": 3.33, "below_conduction_band_eV": 0.0, "kind": "shallow donor"}]}}, "DD-RSH-CAM": {"method": {"name": "DD-RSH-CAM supercell at one k-point, with the atoms relaxed from where r²SCAN left them after a search in PBEsol, and corrected for its size, with r²SCAN's changes of energy in a larger supercell of 130 atoms", "program": "Our DFT code, after the semilocal runs in VASP 6.6.1, with our own scripts for the search, the relaxations and the size correction", "known_error": "As it's run here, 20 levels of single donors were 0.15 eV from measured ones on average, or 50% of their mean depth, and mostly too deep. The tests of the method as it's run here weren't blind: the calculation, and our rules for which values count, were refined after results on those cases had been seen, though nothing was fitted to them. With an earlier build of VASP, no larger supercell and the atoms held, a blind test missed our pass mark on 17 donors, whose depths were 0.19 eV from measured ones on average (79% of the mean depth)."}, "values": {"host_band_gap_eV": 4.27, "stable_charges": [1, -1], "further_charges_may_be_stable": true, "transition_levels": [{"charges": "+1/-1", "above_valence_band_eV": 4.12, "below_conduction_band_eV": 0.15}]}}}, "agreement": "The functionals r²SCAN, HSE06 and DD-RSH-CAM agree that this defect can turn positive (a donor level), but not on whether it can also turn negative (an acceptor level): in r²SCAN and HSE06 it is stable at a charge of +1 and 0; in DD-RSH-CAM at +1 and −1. A level counts here however deep it is, and needn't dope the crystal. Further charges may be stable in DD-RSH-CAM. The one level that can be compared is (+1/0): r²SCAN and HSE06 make it shallow by the same hydrogen-like model, and differ by under 1% of the gap. These results aren't independent: the hybrids start from r²SCAN's structures and spins, or from each other's, and try no other charge, and r²SCAN takes HSE06's band edges.", "formation_energy_from_the_elements_in_mid_gap": {"about": "The guest comes from its element at 0 K, and any atom that it replaces returns to its own, so no compound limits their chemical potentials. The Fermi level is in the middle of HSE06's gap, and each method has its own lowest charge there. The elements have r²SCAN's structures and magnetic orders in each method, but for weak moments and moves worth under 0.05 eV, and any change that r²SCAN found in a larger supercell is added in each. Unless it's noted otherwise, the r²SCAN and rev-vdW-DF2 values are VASP's, shifted by our DFT code's difference from it on single points in r²SCAN. The HSE06 value comes from the same code and supercells as its levels, with no dispersion forces. The rev-vdW-DF2 value comes from single points in VASP on r²SCAN's structures and spins, at each charge within 0.5 eV of the lowest in r²SCAN. HSE06's and rev-vdW-DF2's formation energies haven't been checked against measurements. HSE06's value rests on elemental Ti, and a hybrid is poorly suited to a metal with partly filled d bands.", "r²SCAN": {"program": "VASP, shifted towards our DFT code", "charge": 1, "energy_eV": 3.75}, "HSE06": {"program": "our DFT code", "charge": 1, "energy_eV": 3.6, "by_charge_with_fermi_level_at_valence_band_top_eV": {"+1": 1.93}}, "rev-vdW-DF2": {"program": "VASP, shifted towards our DFT code", "charge": 1, "energy_eV": 3.5}, "agreement": {"on_the_sign": "they agree", "spread_eV": 0.25, "spread_as_percent_of_the_mean_size": 7}}, "explaining_quantities": {"about": "These are for the first supercell, and the charges that came out stable, except those whose energy is only an estimate. Each functional relaxes from the last one's structure, and stops once it's predicted to gain under 8 meV more (16 in r²SCAN, after its first step), so distances may be a few hundredths of an Å off its own minimum, or still the last one's. One k-point can split bonds that should be equal, by as much as 6% for a soft centre in a narrow gap, and so a splitting of that size doesn't show a real distortion. A guest's move off its site may be false too. Orbitals are Kohn–Sham ones at the supercell's one k-point, which misses the band edges, and count from that functional's own valence-band top with no correction for the cell's charge, so they aren't transition levels. The nearest atoms needn't all be bonded.", "host_band_edges_on_r²SCAN's_structure_with_the_mean_potentials_aligned": {"r²SCAN": {"valence_band_top_eV": 0.0, "conduction_band_bottom_eV": 2.24}, "HSE06": {"valence_band_top_eV": -0.7, "conduction_band_bottom_eV": 2.63}}, "r²SCAN": {"moments_and_shares": "within VASP's atomic spheres", "nearest_atoms_of_the_replaced_atom_Å": {"O": [1.95, 1.95, 1.95, 1.95, 1.95, 1.95]}, "by_charge": {"+1": {"no_atom_moved_in_this_functional": true, "nearest_atoms_Å": {"O": [1.76, 1.76, 1.77, 1.77, 1.77, 1.78]}, "guest_off_its_site_Å": 0.0, "largest_move_of_a_host_atom_Å": 0.2, "the_cell's_moment_μB": 0, "highest_filled_orbital": {"eV": 0.13, "percent_on_the_guest": 0}, "lowest_empty_orbital": {"eV": 2.66, "percent_on_the_guest": 0}}}}, "HSE06": {"moments_and_shares": "Hirshfeld's and Voronoi's, in our DFT code", "nearest_atoms_of_the_replaced_atom_Å": {"O": [1.95, 1.95, 1.95, 1.95, 1.95, 1.95]}, "by_charge": {"+1": {"nearest_atoms_Å": {"O": [1.75, 1.75, 1.76, 1.76, 1.76, 1.77]}, "guest_off_its_site_Å": 0.0, "largest_move_of_a_host_atom_Å": 0.2, "the_cell's_moment_μB": 0, "highest_filled_orbital": {"eV": 0.24, "percent_on_the_guest": 0}, "lowest_empty_orbital": {"eV": 3.89, "percent_on_the_guest": 0}}}}, "DD-RSH-CAM": {"moments_and_shares": "Hirshfeld's and Voronoi's, in our DFT code", "nearest_atoms_of_the_replaced_atom_Å": {"O": [1.95, 1.95, 1.95, 1.95, 1.95, 1.95]}, "by_charge": {"+1": {"nearest_atoms_Å": {"O": [1.74, 1.74, 1.74, 1.75, 1.75, 1.76]}, "guest_off_its_site_Å": 0.0, "largest_move_of_a_host_atom_Å": 0.21, "the_cell's_moment_μB": 0, "highest_filled_orbital": {"eV": 0.25, "percent_on_the_guest": 0}, "lowest_empty_orbital": {"eV": 4.85, "percent_on_the_guest": 0}}, "-1": {"nearest_atoms_Å": {"O": [1.63, 1.63, 1.64, 2.51, 2.55, 2.55]}, "guest_off_its_site_Å": 0.53, "largest_move_of_a_host_atom_Å": 0.44, "the_cell's_moment_μB": 0, "highest_filled_orbital": {"eV": 2.43, "percent_on_the_guest": 43}, "lowest_empty_orbital": {"eV": 4.99, "percent_on_the_guest": 0}}}}}, "structure": {"host": {"relaxed_in": "r²SCAN", "relaxed_by": "our DFT code", "cell": {"a": 3.907}, "sites": [["Sr", "1a", 0, 0, 0], ["Ti", "1b", 0.5, 0.5, 0.5], ["O", "3c", 0, 0.5, 0.5]], "starting_structure": "a measured one from the Crystallography Open Database"}, "defect_in_r²SCAN": {"supercell_vectors_Å": [[3.907, 7.813, 3.907], [3.907, 3.907, -7.813], [-3.907, 7.813, -3.907]], "the_16_nearest_atoms_from_the_guest_by_charge_Å": {"+1": [["O", 0.0, -1.76, 0.0], ["O", 0.0, 0.0, 1.76], ["O", 0.0, 1.77, 0.0], ["O", 0.0, 0.0, -1.77], ["O", -1.77, 0.0, 0.0], ["O", 1.78, 0.0, 0.0], ["Sr", 1.91, 1.91, 1.92], ["Sr", 1.91, -1.92, 1.92], ["Sr", 1.92, -1.92, -1.92], ["Sr", -1.92, -1.92, -1.92], ["Sr", 1.92, 1.92, -1.92], ["Sr", -1.92, 1.92, -1.92], ["Sr", -1.92, -1.92, 1.92], ["Sr", -1.93, 1.92, 1.92], ["Ti", 3.91, 0.0, -0.01], ["Ti", -0.01, 3.92, 0.0]]}}}, "notes": {"on all the methods": ["The perfect crystal gains by a distortion that a defect or a carrier set off in another calculation, so it is probably unstable at 0 K. These numbers count from the undistorted form, and a state whose cell has taken up that distortion comes out too low.", "Charges from +1 to −1 were calculated, in a supercell of 60 atoms whose images lie 9.6 Å apart. There, at one mean-value k-point, away from Γ, VASP relaxed 16 defect structures with PBEsol, and then, with r²SCAN, the best at each charge that the defect held. A relaxation stops, often at its first step in the second functional, once it is predicted to gain under 4 meV more in the first or 8 meV in the second (16 after its first step), and that gain is counted. One that runs out of steps may have up to 50 meV left. The size correction (after Kumagai and Oba) uses a static permittivity taken as over 200. In our DFT code's perturbation theory with r²SCAN a polar vibration is imaginary, at 91i cm⁻¹, so the crystal has no static permittivity of its own, and that vibration is taken as real and very soft. Of the structures in PBEsol, 4 began from random distortions, at a charge of +1. Where PBEsol left other forms near the best there, the lowest few were relaxed in r²SCAN too. Last, two in PBEsol began from the best structure of a nearby charge. That stage found no clearly lower state that is counted.", "Only the nearest neighbours are listed, so longer bonds may be left out.", "Every value leaves out spin–orbit coupling, which in r²SCAN narrows the host's gap by 0.02 eV (1%).", "The host was relaxed with its symmetry kept. On a coarser k-mesh that both codes took, VASP's gap with the supercell's PAW files differs from our DFT code's in HSE06 by −0.077 eV (−2.3%), and in DD-RSH-CAM by −0.089 eV (−2.1%). The conduction-band bottom is set by our DFT code's gap, so depths below it from VASP's cells would change by as much against VASP's own.", "DD-RSH-CAM's share of exact exchange comes from the electronic permittivity in r²SCAN, and wasn't made self-consistent. Fitted to the screening in the random-phase approximation on r²SCAN's bands, its inverse range is 1.43 Å⁻¹.", "The search can still miss a lower structure. In 91 settled defects of a random sample, twelve further random starting structures at each charge that they held lowered the least energy at some Fermi level by over 0.1 eV in 11, in r²SCAN's first supercell. The median of those falls was 0.4 eV (17% of the gap), and the largest 1.9 eV. Counting unstable charges too, 27 of 424 states fell by over 0.1 eV. This record's values include no such further random structures.", "To scale any error here, 0.1 eV is 3% of this crystal's gap in HSE06. The tests and other runs of ours that the methods' notes cite mostly used earlier builds of the programs."], "on r²SCAN": ["Aligned by the mean electrostatic potential, HSE06's valence-band top lies 0.70 eV below r²SCAN's, and its conduction-band bottom 0.39 eV above r²SCAN's, whose gap is 2.24 eV with the supercell's settings. Unless it is said below, a deep level stays put while those edges move, so its depth changes by that edge's shift.", "With r²SCAN, VASP also relaxed the states that are stable or nearly so in a larger supercell, of 130 atoms whose images lie 12.4 Å apart, and corrected them likewise. That changed their energies by +0.06 eV at +1. The results include those changes, while the structures are the first cell's. Any other charge takes the change of the nearest one that was repeated. Counting from the valence-band top, the first cell alone gave (+1/0) shallow, under 0.01 eV from the conduction-band bottom by a hydrogen-like model.", "The level (+1/0) is shallow: no deeper state of its electron was found by a search that began in PBEsol, and a hydrogen-like model with a calculated band mass of 0.89 free-electron masses binds it by under 0.01 eV.", "At a charge of +1, it has 6 O at 1.77 Å, where Ti had 6 O at 1.95 Å.", "With the Fermi level at the valence-band top, the formation energy is 7.32 eV at a charge of −1. By these runs that charge is never stable, and in a larger cell the defect may not keep it.", "O₂ is taken as no richer than at 1000 K and 1 bar, and all else is at 0 K. With the Fermi level less than 0.20 eV above the valence-band top its energy is below zero, so it would form until it had pushed the Fermi level back.", "In such a compound of Ti, HSE06's gap may be too wide as well as too narrow, and the levels' depths err with it. The edges' error also passes into the formation energies of charged states, and of those with a shallow or localised carrier.", "The chemical potentials rest on energies at 0 K in r²SCAN, by our DFT code, of the elements, the host and any competing phases, each relaxed within its symmetry and searched for lower magnetic states in small cells. Those phases were picked from lists of known and predicted crystals by earlier calculations and learned potentials' estimates, so one may have been missed. Unmeasured cells that seem to be only the host with a little of the guest weren't counted."], "on HSE06": ["Our DFT code then relaxed the perfect cell and three of the defect's structures in HSE06, on the same lattice. The perfect cell's atoms hardly moved. The valence-band top is the perfect cell's highest level, moved by HSE06's step from its k-point to the true top, and the gap of 3.3 eV is HSE06's by our DFT code.", "At each structure's end our DFT code searched for a lower electronic state, with the net spin free. The atoms were held in that search, so it can miss a state that is lower only once they have moved. For the states that count it found none more than 0.03 eV lower.", "With r²SCAN, VASP also relaxed the states that are stable or nearly so in a larger supercell, of 130 atoms whose images lie 12.4 Å apart, and corrected them likewise. That changed their energies by +0.06 eV at +1. HSE06 wasn't run in that cell, and its energies at those charges are given the same changes. Any other charge takes the change of the nearest one that was repeated.", "As the Fermi level rises through the gap, the defect's charge goes from +1 to 0. (+1/0) is shallow: no deeper state of its electron was found, and a hydrogen-like model with a calculated band mass of 0.89 free-electron masses binds it by under 0.01 eV. No negative state was found to be stable in the gap (though the crossing (+1/−1) lies only 0.38 eV inside the conduction band).", "Counting from the valence-band top, the study from r²SCAN's energies, in the same gap, has (+1/0) shallow, under 0.01 eV from the conduction-band bottom by a hydrogen-like model.", "At a charge of +1, it has 6 O at 1.76 Å, where Ti had 6 O at 1.95 Å.", "At a charge of −1 it can rearrange, but the best such structure that was found misses being stable by 0.76 eV where it comes nearest: it has 3 O at 1.64 Å, where Ti had 6 O at 1.95 Å (of which 3 O are now 2.45 to 2.50 Å away), and lies 0.5 Å off the site.", "In HSE06 some of the charge is in a band at a charge of 0, so that state is left out.", "The defect's own relaxation in HSE06 gained 0.09 eV at +1 and 0.11 eV at −1.", "These further numbers aren't settled. A state at a charge of 0 isn't counted, since some of the charge is in a band. If it is counted, then by HSE06's own states, at +1, 0 and −1, (+1/0) lies 0.37 eV inside the conduction band. The energy of so spread an electron depends on the cell. At its one k-point, the perfect crystal's lowest empty level lies 0.43 eV above the conduction-band bottom, and the electron gains up to 0.18 eV by exchange with itself.", "A shallow level's depth isn't the hybrid's own, since the model takes the mass and permittivity that the study in r²SCAN used. In such a compound of Ti, HSE06's gap may be too wide as well as too narrow, and the levels' depths err with it."], "on DD-RSH-CAM": ["Our DFT code then relaxed the perfect cell and three of the defect's structures in DD-RSH-CAM, on the same lattice. The perfect cell's atoms hardly moved. The valence-band top is the perfect cell's highest level, moved by DD-RSH-CAM's step from its k-point to the true top, and the gap of 4.3 eV is DD-RSH-CAM's by our DFT code. DD-RSH-CAM's share of exact exchange falls from 100% at short range to 18% at long range, which is the inverse of the crystal's electronic permittivity, and is half way between at 0.3 Å. Where a band edge is made of d levels whose shell isn't full, DD-RSH-CAM's gap can be far too wide: by 1 to 3 eV in the monoxides from MnO to NiO (Liu et al., 2020, J. Phys.: Condens. Matter 32, 015502). In our tests it is 0.7 eV too wide in TiO₂, whose shell is empty, and in LiCoO₂, whose cobalt has no moment, it is 6.5 eV where HSE06 gives 4.2.", "At each structure's end our DFT code searched for a lower electronic state, with the net spin free. The atoms were held in that search, so it can miss a state that is lower only once they have moved. For the states that count it found none more than 0.03 eV lower.", "With r²SCAN, VASP also relaxed the states that are stable or nearly so in a larger supercell, of 130 atoms whose images lie 12.4 Å apart, and corrected them likewise. That changed their energies by +0.06 eV at +1. DD-RSH-CAM wasn't run in that cell, and its energies at those charges are given the same changes. Any other charge takes the change of the nearest one that was repeated.", "As the Fermi level rises through the gap, the defect's charge goes from +1 to −1. (+1/−1) lies 4.12 eV above the valence-band top and 0.15 eV below the conduction-band bottom. It takes more than one electron at once (negative U), and there the charge 0 lies 0.15 eV higher by a hydrogen-like estimate.", "Counting from the valence-band top, the study from r²SCAN's energies, in HSE06's gap of 3.3 eV, has (+1/0) shallow, under 0.01 eV from the conduction-band bottom by a hydrogen-like model.", "At a charge of +1, it has 6 O at 1.75 Å, where Ti had 6 O at 1.95 Å. At a charge of −1, it has 3 O at 1.63 Å, where Ti had 6 O at 1.95 Å (of which 3 O are now 2.51 to 2.55 Å away), and lies 0.5 Å off the site.", "In DD-RSH-CAM some of the charge is in a band at a charge of 0, so that state is left out.", "The defect's own relaxation in DD-RSH-CAM gained 0.16 eV at +1 and 0.21 eV at −1.", "A charge of 0 came out stable in r²SCAN, and here its energy is only an estimate, so the level that skips it may be false."]}, "run_times": ["HSE06 single point, with a search for lower states, in our DFT code (60 atoms): 207 s on 8 vCPUs (AMD EPYC).", "HSE06 relaxation, with a search for lower states, in our DFT code, 4 runs (60 atoms): 83 to 2,166 s each on 8 vCPUs (AMD EPYC, Intel Xeon).", "HSE06 band edges of the host in our DFT code (5 atoms): 6 s on 16 vCPUs (AMD EPYC).", "DD-RSH-CAM single point, with a search for lower states, in our DFT code (60 atoms): 386 s on 8 vCPUs (AMD EPYC).", "DD-RSH-CAM relaxation, with a search for lower states, in our DFT code, 4 runs (60 atoms): 120 to 4,919 s each on 8 vCPUs (AMD EPYC, Intel Xeon).", "DD-RSH-CAM band edges of the host in our DFT code (5 atoms): 7 s on 16 vCPUs (AMD EPYC).", "HSE06 single point of a reference in our DFT code, 2 runs (2 to 4 atoms): 20 to 37 s each on 8 vCPUs (AMD EPYC).", "r²SCAN single point, with a search for lower states, in our DFT code, 2 runs (60 atoms): 43 to 50 s each on 8 vCPUs (AMD EPYC, Intel Xeon).", "r²SCAN single point of a reference in our DFT code, 2 runs (2 to 4 atoms): 3 to 6 s each on 8 vCPUs (AMD EPYC)."]}